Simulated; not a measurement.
{"formula": "Zn4InGaO7", "space_group": "P6_3/mmc", "property": "barrier to an ion's migration", "of": {"ion": "Zn", "charge": 2, "mechanism": "vacancy", "path": "the easiest"}, "method": {"name": "r²SCAN in a supercell, on paths from nudged elastic bands in the learned potential PET-MAD", "program": "The DFT code, with UPET 0.3.1 and ASE 3.30 for the paths", "known_error": "For doubly charged ions in crystals without moments we have compared only four barriers with measurements, which plain r²SCAN missed by 0.1 to 0.3 eV, three of them too low."}, "notes": ["The barrier is the least energy, above the lowest form of one isolated vacancy, at which the hops that were found join into an endless path. The energy to make the vacancy, its binding to other defects, and zero-point motion are left out.", "The supercell has 182 atoms and repeats every 8.7 Å, with the crystal's lattice held. The vacancy is made by removing Zn²⁺, against a uniform background charge, so no polaron goes with it.", "The potential's own figures and the size corrections come from structures that the learned potential PET-MAD relaxed and DFT didn't. The potential was trained on r²SCAN, and has no notion of charge.", "An element's sites are numbered in the order in which the structure lists them.", "The search follows a limited number of forms and hops, and can miss a lower path.", "Fixed settings of the search for hops, unless a run says otherwise: BFGS relaxes the defect's forms to 0.015 eV/Å or for 150 steps, whichever comes first. Each hop is first relaxed halfway along, in up to 5 of the roomiest ways past the atoms in between. Only hops that may bear on a barrier, and a few more, get a band, by one of those ways. Another way gets one only if its middle lies below that band's top, so a lower way can be missed. A band starts with 5 to 9 images between its ends, and has springs of 1 eV/Å² and the improved tangent. FIRE moves it to 0.3 eV/Å or for 25 steps, and then, with its top image climbing and looser limits for the others, to 0.04 eV/Å or for 80 steps. A band that passes a resting place is split there. A top image that hasn't settled is then moved on its own, by BFGS. A hop is given up if its ends relax to other places, if over 0.12 eV/Å is left on its top image, or if an atom jumps over 2.2 Å between images. In a larger cell BFGS relaxes each form and saddle to 0.01 eV/Å or for 110 steps, with a saddle kept from moving along its band. Any band still running 120 minutes into the search is stopped, and so is any relaxation at 180 minutes.", "Fixed settings of DFT's correction of a hop: it takes up to 10 quasi-Newton steps, which start from the potential's force constants and move no atom over 0.2 Å. They end once the next is predicted to change the energy by under 0.02 eV, or 0.06 after the last that is allowed, and that change is added. A saddle whose first forces reach 0.15 eV/Å (rms) is also tested by a step off it, if any step is left.", "The remaining notes are on the crystal's structure and ground state.", "The gap of an oxide of Zn, Cd, In or tetravalent Sn in r²SCAN is often half the real one."], "values": {"barrier_eV": 1.16, "path_crosses_the_crystal": "in the ab plane", "hops_calculated_in_DFT": [{"between": "Zn1 and Zn2", "length_Å": 3.2, "saddle_above_the_lowest_form_eV": 1.16}, {"between": "Zn1 and Zn1", "length_Å": 3.28, "direction": "along a", "saddle_above_the_lowest_form_eV": 1.21}], "neighbours_of_the_moving_ion": {"at_the_limiting_saddle": "2 O at 1.78 to 1.85 Å", "nearest_other_atom_there": "O at 2.71 Å", "nearest_O_there_had_they_not_moved": "1.48 to 1.72 Å", "nearest_O_when_it_is_on_its_lattice_site": "4 at 1.96 to 1.99 Å"}, "size_correction_in_the_barrier_eV": -0.01, "by_the_learned_potential_alone": {"barrier_eV": 1.18, "energies_along_the_limiting_hop_without_size_correction_eV": [0.0, 0.14, 0.47, 0.83, 1.19, 0.64, 0.38], "limiting_hop_bows_by_Å": 0.3}}, "structure": {"cell": {"a": 3.279, "c": 32.833}, "sites": [["Zn", "4e", 0, 0, 0.1713], ["Zn", "4f", "1/3", "2/3", 0.0928], ["In", "2a", 0, 0, 0], ["Ga", "2c", "1/3", "2/3", 0.25], ["O", "2b", 0, 0, 0.25], ["O", "4e", 0, 0, 0.1114], ["O", "4f", "1/3", "2/3", 0.0331], ["O", "4f", "1/3", "2/3", 0.19]], "relaxed_in": "r²SCAN", "starting_structure": "a calculated one from the Materials Project"}, "ground_state": {"method": "r²SCAN", "program": "dft", "energy_above_hull_meV_per_atom": 13, "magnetic_order": "none"}, "notes_on_the_results": {"notes": ["As the potential relaxes it, without DFT, the vacancy is lowest at Zn1. It is 0.38 eV higher at Zn2.", "Each energy has its own size correction, for the strain between the defect and its periodic copies, which the potential finds in a cell of 364 atoms. The nearest copies lie hardly farther off in the larger cell, so it shows only part of the strain. By a sum over point charges, the charge's interaction with its copies makes the barrier too low by about 0.5 eV divided by the static permittivity, which wasn't calculated.", "On the potential's vacancy and saddle, r²SCAN found forces of 0.23 eV/Å (rms). Relaxing them in r²SCAN moved atoms by up to 0.07 Å. That took 2 steps for the vacancy and 2 steps for the saddle.", "Of 4 candidate hops, the potential has a finished band for 3. With no correction for the cell's size, it has the limiting hop's top at 1.19 eV. The lowest hop that this calculation left to the potential is one from Zn2 to Zn2, of 3.28 Å along a, with its top at 1.38 eV. Those with no finished band include one from Zn1 to Zn2, of 4.58 Å, whose roughly relaxed middle lies at 2.78 eV.", "No barrier is given for all three directions, since Zn's sites don't join up in all three directions by hops of up to 6.2 Å, the longest that the search follows.", "In the supercell the potential has 1.19 eV for the saddle that limits its own easiest path, and on the same structures, with no atom moved, a second potential, PET-OMat, has 1.33 eV."]}, "run_times": {"this_property": ["The learned potential PET-MAD, relaxations and nudged elastic bands for a vacancy's hops, then single points of the smaller cell in PET-OMat (181 atoms, at least 3 paths, minima and saddles relaxed again with 363 atoms): 9.3 min on 16 vCPUs (AMD EPYC).", "The learned potential PET-MAD, finite-difference Hessian to precondition DFT's steps, 3 runs (181 atoms): 6.5 to 7.5 min each on 4 vCPUs (AMD EPYC), summing to 21 min.", "r²SCAN single point, 11 runs (181 atoms, 1 k-point, charged cell): 28 to 43 s each on 16 vCPUs (AMD EPYC), summing to 6.6 min.", "Together these used 5.6 vCPU-hours."]}}